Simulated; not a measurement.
{"material": "amorphous Mg₀.₆Ti₀.₄O₁.₄ on 4H-SiC", "family": "amorphous insulators on GaN and silicon carbide", "design": {"channel": "4H-SiC", "host": "Mg", "guest": "Ti", "share": 0.4, "nitrogen": 0}, "what": "one cell of amorphous Mg₀.₆Ti₀.₄O₁.₄", "formula": "Mg30Ti20O70", "method": "Quenched from the melt with the learned potential PET-MAD, which also gave the vibrations, and relaxed with its cell in r²SCAN (our DFT code). The gap with vibrations is from one snapshot, so its difference from the gap at rest is noisy. A gap is at Γ. It passes over one filled level for every 20 anions, and up to as many empty ones that are spread over fewer than ten atoms. The optical permittivity is from r²SCAN in VASP.", "check_against_measurements": {"summary": "Barriers for holes were compared with 18 photoemission values from three groups, mostly of simple oxides on GaN. A change of insulator within one group's values was 0.63 eV off, against 1.03 eV for predicting no change, but among the metal oxides alone it was hardly better than predicting no change. Barriers for electrons failed the same check (1.6 eV off, no better than no change), and oxynitrides, the interface's own dipole and the other properties are unchecked.", "properties": {"barrier for holes": {"bar": "missed, with an error in a change of 0.63 eV, where 0.5 was allowed and predicting no change gives 1.03", "least_change_taken_as_resolved": "0.65 eV"}}, "failed": {"barrier for electrons": "an error in a change of 1.63 eV, against a bar of 0.50 and 1.60 for predicting no change"}}, "known_limit": "Against 12 measured cases on GaN and SiC, ten of this method's conduction edges were within about 0.8 eV, as often high as low. MgO's was about 3 eV too low, and that of an oxide of Al and Ti 1.5 eV too high. So a change in the barrier for electrons between insulators was no better than predicting none.", "caveats": ["By our own rule, a cell is partly crystallised if its cations' strongest Bragg peak is over half a perfect crystal's. Glassy ones have 0.15 to 0.4 of it, and some lie between.", "The hybrid's gaps of these glasses can miss those of real films by about 2 eV either way. Silica's is 9.9 eV against a measured 8.9 (Afanas'ev and Stesmans, 2000), and MgO's barriers on GaN are 2.3 eV for holes and 0.1 for electrons, against a measured 1.2 and 2.8 (Supardan and colleagues, 2019)."], "quench_ps": 14.7, "partly_crystallised": false, "density_g_cm3": 3.258, "optical_permittivity_zz": 3.623, "gap_ev": {"r2scan": 3.85, "hse06": 5.081, "dielectric_dependent_pbe0": 6.116, "dielectric_dependent_pbe0_with_vibrations": 5.979}, "cations": {"Mg": {"anions_around": 4.967, "median_bond_angstrom": 2.035}, "Ti": {"anions_around": 5.05, "median_bond_angstrom": 1.889}}, "largest_force_left_ev_angstrom": 0.057, "structure_from_learned_potential": {"lattice_angstrom": [[11.279, 0.0, 0.0], [0.0, 11.279, 0.0], [0.0, 0.0, 11.279]], "sites_fractional": [["O", 0.3603, 0.6473, 0.4201], ["Mg", 0.3753, 0.0087, 0.1159], ["O", 0.5713, 0.1714, 0.8652], ["O", 0.7821, 0.4474, 0.936], ["Mg", 0.9447, 0.0969, 0.7138], ["O", 0.8476, 0.1431, 0.3274], ["Mg", 0.3009, 0.2718, 0.0495], ["Ti", 0.0744, 0.7122, 0.9597], ["O", 0.7117, 0.5788, 0.5476], ["Mg", 0.0566, 0.8674, 0.7288], ["O", 0.3913, 0.889, 0.4868], ["O", 0.4307, 0.6949, 0.6452], ["O", 0.9823, 0.4911, 0.5609], ["Ti", 0.8451, 0.5093, 0.472], ["O", 0.0864, 0.0393, 0.8068], ["O", 0.8913, 0.2489, 0.7995], ["O", 0.4715, 0.0042, 0.2724], ["O", 0.4506, 0.34, 0.2891], ["Mg", 0.7885, 0.8561, 0.8583], ["Mg", 0.8778, 0.3123, 0.9646], ["O", 0.3962, 0.626, 0.8718], ["O", 0.5116, 0.0222, 0.6584], ["O", 0.594, 0.7767, 0.4782], ["O", 0.0908, 0.2346, 0.3186], ["O", 0.2382, 0.4772, 0.3102], ["Mg", 0.6203, 0.4123, 0.6061], ["Ti", 0.7564, 0.5906, 0.9788], ["Ti", 0.9351, 0.3494, 0.6784], ["Mg", 0.5942, 0.6549, 0.1827], ["Mg", 0.8838, 0.9565, 0.2804], ["O", 0.2243, 0.8522, 0.6621], ["Mg", 0.8057, 0.2357, 0.4759], ["O", 0.7483, 0.1954, 0.9985], ["Mg", 0.7382, 0.742, 0.3861], ["Ti", 0.9184, 0.6435, 0.19], ["O", 0.5785, 0.5373, 0.3194], ["O", 0.1296, 0.618, 0.8427], ["Mg", 0.521, 0.6215, 0.4956], ["O", 0.9623, 0.7056, 0.6778], ["Ti", 0.6255, 0.9273, 0.1255], ["O", 0.2311, 0.7972, 0.9497], ["O", 0.2039, 0.6101, 0.6013], ["O", 0.7273, 0.8503, 0.6711], ["Ti", 0.5298, 0.9069, 0.3903], ["O", 0.2503, 0.8962, 0.1773], ["Ti", 0.2207, 0.1252, 0.8468], ["O", 0.542, 0.266, 0.6633], ["Mg", 0.3688, 0.295, 0.6166], ["O", 0.4688, 0.3338, 0.0032], ["Mg", 0.4638, 0.0336, 0.8309], ["Mg", 0.7817, 0.6801, 0.6787], ["O", 0.8362, 0.385, 0.371], ["O", 0.955, 0.9592, 0.6076], ["O", 0.9454, 0.7986, 0.212], ["O", 0.4768, 0.8613, 0.8167], ["Mg", 0.4035, 0.5246, 0.2948], ["Mg", 0.7384, 0.1474, 0.8194], ["O", 0.6333, 0.2873, 0.4505], ["O", 0.6571, 0.2705, 0.1907], ["O", 0.3699, 0.617, 0.1496], ["O", 0.1818, 0.2618, 0.9167], ["O", 0.0578, 0.9859, 0.3136], ["Mg", 0.9728, 0.3549, 0.2663], ["Ti", 0.2836, 0.757, 0.5191], ["O", 0.3145, 0.1458, 0.7191], ["O", 0.8444, 0.0161, 0.8416], ["O", 0.0427, 0.4358, 0.7666], ["Ti", 0.7891, 0.9543, 0.5629], ["Ti", 0.1263, 0.098, 0.2174], ["O", 0.1446, 0.6894, 0.13], ["Mg", 0.4972, 0.3262, 0.8224], ["Mg", 0.9827, 0.0013, 0.9458], ["Mg", 0.4083, 0.1678, 0.3168], ["O", 0.5411, 0.0698, 0.0733], ["O", 0.765, 0.619, 0.1564], ["O", 0.4443, 0.4679, 0.5581], ["O", 0.9896, 0.8323, 0.8955], ["Ti", 0.5667, 0.1388, 0.564], ["O", 0.1816, 0.0785, 0.506], ["O", 0.4569, 0.8389, 0.0731], ["Mg", 0.5393, 0.8428, 0.6507], ["Ti", 0.797, 0.1785, 0.1805], ["O", 0.5883, 0.6007, 0.0191], ["Mg", 0.3249, 0.7751, 0.7948], ["Ti", 0.309, 0.7732, 0.0907], ["O", 0.0252, 0.506, 0.2049], ["O", 0.765, 0.0099, 0.1601], ["O", 0.9138, 0.2768, 0.1291], ["Ti", 0.4285, 0.545, 0.7281], ["O", 0.5687, 0.4838, 0.764], ["O", 0.244, 0.4444, 0.0453], ["O", 0.3302, 0.0675, 0.9503], ["O", 0.3403, 0.4064, 0.7699], ["O", 0.8311, 0.8821, 0.4266], ["O", 0.4211, 0.1577, 0.4893], ["O", 0.9855, 0.2271, 0.5761], ["O", 0.9368, 0.6329, 0.0167], ["Mg", 0.43, 0.517, 0.008], ["Mg", 0.0766, 0.9395, 0.4825], ["Mg", 0.5428, 0.7492, 0.9289], ["Ti", 0.1239, 0.2214, 0.481], ["O", 0.6783, 0.8538, 0.9988], ["O", 0.7432, 0.6859, 0.8458], ["O", 0.1576, 0.795, 0.428], ["O", 0.624, 0.8163, 0.2563], ["O", 0.8699, 0.6266, 0.3644], ["O", 0.2841, 0.1527, 0.1858], ["O", 0.6342, 0.0096, 0.4591], ["Mg", 0.2716, 0.4966, 0.487], ["Mg", 0.3315, 0.0252, 0.5867], ["O", 0.7588, 0.116, 0.6134], ["O", 0.2217, 0.3333, 0.5296], ["Mg", 0.1912, 0.4313, 0.867], ["Ti", 0.5886, 0.2128, 0.0252], ["Mg", 0.115, 0.8224, 0.2598], ["Ti", 0.6024, 0.3682, 0.3156], ["Ti", 0.1862, 0.5294, 0.1718], ["Ti", 0.066, 0.5861, 0.6805], ["O", 0.0475, 0.0738, 0.0879], ["O", 0.7936, 0.3742, 0.6093]]}, "structure_after_r2scan": {"lattice_angstrom": [[11.1, 0.127, 0.119], [0.127, 11.349, -0.004], [0.119, -0.004, 11.359]], "sites_fractional": [["O", 0.3619, 0.6476, 0.4225], ["Mg", 0.3774, 0.01, 0.1088], ["O", 0.5719, 0.1715, 0.8638], ["O", 0.7891, 0.4503, 0.934], ["Mg", 0.9513, 0.0971, 0.7137], ["O", 0.8456, 0.1467, 0.3213], ["Mg", 0.2977, 0.278, 0.0543], ["Ti", 0.0739, 0.7133, 0.961], ["O", 0.7073, 0.5729, 0.5531], ["Mg", 0.0577, 0.8664, 0.7316], ["O", 0.3917, 0.8881, 0.488], ["O", 0.4349, 0.6935, 0.6453], ["O", 0.9806, 0.4928, 0.5651], ["Ti", 0.8444, 0.5083, 0.4731], ["O", 0.0872, 0.0387, 0.8118], ["O", 0.8962, 0.2474, 0.7948], ["O", 0.4786, 1.0, 0.2668], ["O", 0.4478, 0.3391, 0.2902], ["Mg", 0.7864, 0.8561, 0.8567], ["Mg", 0.8861, 0.313, 0.9582], ["O", 0.4, 0.6254, 0.8712], ["O", 0.503, 0.0217, 0.6596], ["O", 0.6, 0.7745, 0.4728], ["O", 0.0964, 0.2243, 0.3136], ["O", 0.2365, 0.4823, 0.311], ["Mg", 0.6174, 0.4064, 0.6041], ["Ti", 0.7595, 0.5904, 0.9817], ["Ti", 0.938, 0.3485, 0.6728], ["Mg", 0.5982, 0.6557, 0.1882], ["Mg", 0.8796, 0.9659, 0.2816], ["O", 0.2279, 0.8487, 0.6671], ["Mg", 0.809, 0.2351, 0.474], ["O", 0.753, 0.1999, 0.9937], ["Mg", 0.7519, 0.7549, 0.3792], ["Ti", 0.9193, 0.6425, 0.1911], ["O", 0.5782, 0.5341, 0.3189], ["O", 0.1289, 0.6174, 0.8445], ["Mg", 0.5257, 0.6201, 0.4951], ["O", 0.9577, 0.7052, 0.6854], ["Ti", 0.6286, 0.9331, 0.1291], ["O", 0.2324, 0.7943, 0.9536], ["O", 0.2022, 0.6108, 0.6035], ["O", 0.7257, 0.8474, 0.6712], ["Ti", 0.5311, 0.9051, 0.3909], ["O", 0.2373, 0.9105, 0.1765], ["Ti", 0.2188, 0.1282, 0.8482], ["O", 0.5359, 0.2626, 0.6617], ["Mg", 0.3623, 0.2982, 0.616], ["O", 0.4676, 0.3355, 0.002], ["Mg", 0.474, 0.0274, 0.8348], ["Mg", 0.7762, 0.6752, 0.6826], ["O", 0.846, 0.3833, 0.3746], ["O", 0.9573, 0.9577, 0.6141], ["O", 0.9317, 0.7982, 0.2208], ["O", 0.4843, 0.8572, 0.8172], ["Mg", 0.4029, 0.5287, 0.2958], ["Mg", 0.7407, 0.1526, 0.8136], ["O", 0.6335, 0.2862, 0.4491], ["O", 0.6576, 0.2722, 0.1876], ["O", 0.3642, 0.6221, 0.1517], ["O", 0.1788, 0.2633, 0.925], ["O", 0.0522, 0.9843, 0.315], ["Mg", 0.9807, 0.3508, 0.2628], ["Ti", 0.2825, 0.7571, 0.5227], ["O", 0.2992, 0.1556, 0.7132], ["O", 0.8411, 0.0155, 0.8376], ["O", 0.0407, 0.435, 0.7675], ["Ti", 0.7907, 0.9545, 0.5693], ["Ti", 0.1341, 0.0795, 0.2115], ["O", 0.1369, 0.6953, 0.1362], ["Mg", 0.4906, 0.323, 0.8208], ["Mg", 0.9761, 0.0025, 0.9467], ["Mg", 0.4109, 0.1652, 0.312], ["O", 0.5421, 0.0731, 0.07], ["O", 0.7669, 0.6099, 0.1588], ["O", 0.4428, 0.4673, 0.5586], ["O", 0.9887, 0.8335, 0.8976], ["Ti", 0.5633, 0.1358, 0.5635], ["O", 0.1813, 0.0729, 0.5019], ["O", 0.4513, 0.8406, 0.0751], ["Mg", 0.5386, 0.8419, 0.648], ["Ti", 0.8028, 0.1829, 0.1738], ["O", 0.5885, 0.6018, 0.0257], ["Mg", 0.3306, 0.7754, 0.7977], ["Ti", 0.3041, 0.7787, 0.0951], ["O", 0.0259, 0.5048, 0.2029], ["O", 0.7684, 0.0142, 0.155], ["O", 0.9184, 0.2823, 0.1237], ["Ti", 0.4284, 0.5435, 0.7281], ["O", 0.5679, 0.4758, 0.7635], ["O", 0.2448, 0.4503, 0.0453], ["O", 0.3321, 0.0617, 0.9417], ["O", 0.3355, 0.4084, 0.7695], ["O", 0.841, 0.89, 0.4312], ["O", 0.4207, 0.1552, 0.4845], ["O", 0.9857, 0.2239, 0.5695], ["O", 0.9364, 0.636, 0.0181], ["Mg", 0.4304, 0.5205, 0.0082], ["Mg", 0.0696, 0.9408, 0.4806], ["Mg", 0.5496, 0.7467, 0.9295], ["Ti", 0.127, 0.2173, 0.473], ["O", 0.6784, 0.8562, 0.0022], ["O", 0.7371, 0.687, 0.8503], ["O", 0.1562, 0.7958, 0.4312], ["O", 0.6308, 0.8178, 0.2549], ["O", 0.8707, 0.6249, 0.3674], ["O", 0.2896, 0.1521, 0.1799], ["O", 0.6337, 0.0056, 0.4613], ["Mg", 0.2692, 0.4971, 0.4873], ["Mg", 0.3289, 0.0273, 0.5877], ["O", 0.7558, 0.1151, 0.6123], ["O", 0.219, 0.3333, 0.5217], ["Mg", 0.187, 0.4309, 0.87], ["Ti", 0.5905, 0.2148, 0.022], ["Mg", 0.1055, 0.8217, 0.2654], ["Ti", 0.6007, 0.3659, 0.3155], ["Ti", 0.1876, 0.5352, 0.1731], ["Ti", 0.0631, 0.5848, 0.6852], ["O", 0.0433, 0.0683, 0.0899], ["O", 0.7932, 0.3684, 0.609]]}, "run_times": ["r²SCAN and HSE06 on the channel's crystal in our DFT code (8 atoms): 8 s on 16 vCPUs (Intel Xeon).", "melt, quench and vibrations of the glass with PET-MAD, 6 runs (120 atoms): 4,976 to 8,808 s each on 4 vCPUs (AMD EPYC).", "r²SCAN relaxation of the glass in our DFT code, 6 runs (120 atoms): 245 to 860 s each on 16 vCPUs (AMD EPYC, Intel Xeon).", "levels of the glass in our DFT code, once with HSE06 and twice with dielectric-dependent PBE0, 6 runs (120 atoms): 356 to 1,437 s each on 16 vCPUs (AMD EPYC, Intel Xeon).", "melt and quench of the insulator on the channel with PET-MAD, 10 runs (288 atoms): 766 to 1,817 s each on 16 vCPUs (AMD EPYC, Intel Xeon).", "r²SCAN relaxation of the stack in our DFT code, 10 runs (384 atoms): 194 to 613 s each on 16 vCPUs (AMD EPYC, Intel Xeon)."]}